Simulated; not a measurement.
{"formula": "RbAsF6", "space_group": "R-3", "property": "relaxed structure and formation energy", "method": {"name": "r²SCAN", "program": "dft", "known_error": "On oxides and halides in our tests, it missed measured formation enthalpies by 0.07 eV per atom and volumes by 1% on average. Its competing phases and elements may have used one too. Put on one zero, their energies agreed within 0.13 meV per atom in nine of ten, but about one magnetic run in fifty ended in another state."}, "notes": ["A learned potential took the relaxation's first steps, and DFT finished it. No distortion of lower symmetry was looked for, except any that an order of spins or orbitals brings, so the crystal may be unstable against one.", "The hull is built from a list of measured and predicted phases of these elements, in the same method. Most of those were relaxed by a learned potential and then loosely by DFT, which in a few left the potential's cell as it was.", "The formation energy is relative to bcc Rb, black As (not its usual form) and F₂ molecules.", "The gap of a halide in r²SCAN is typically 25 to 35% too narrow, by our tests."], "structure": {"cell": {"a": 7.459, "c": 7.481}, "sites": [["Rb", "3a", 0, 0, 0], ["As", "3b", 0, 0, 0.5], ["F", "18f", 0.0612, 0.2126, 0.6357]], "relaxed_in": "r²SCAN", "before_relaxation": {"source": "a calculated one from the Materials Project", "space_group": "R-3", "cell": {"a": 7.435, "c": 7.428}, "sites": [["Rb", "3a", 0, 0, 0], ["As", "3b", 0, 0, 0.5], ["F", "18f", 0.0634, 0.2144, 0.637]]}}, "values": {"formation_energy_eV_per_atom": -2.654, "energy_above_hull_meV_per_atom": 0, "cohesive_energy_eV_per_atom": 3.77, "band_gap_eV": 6.65, "gap_is_direct": true, "least_direct_gap_eV": 6.65, "density_g_per_cm3": 3.79, "volume_Å3_per_atom": 15.02, "magnetic_order": "none", "dimensions_of_bonding": 3, "is_polar": false, "nearest_neighbours_Å": {"As–F": 1.74, "Rb–F": 2.96}, "neighbours": {"Rb": "12 F (6 at 2.96 and 6 at 3.07 Å)", "As": "6 F at 1.74 Å [AsF₆ octahedron]", "F": "1 As at 1.74 Å and 2 Rb at 2.96 and 3.07 Å"}, "lowest_mixture_of_other_formulas": [{"formula": "Rb2(AsF6)F2", "space_group": "C2/m", "share_of_atoms": 0.458, "formation_energy_eV_per_atom": -2.442, "structure_is_from": "Alexandria"}, {"formula": "AsF5", "space_group": "P6_3/mmc", "share_of_atoms": 0.375, "formation_energy_eV_per_atom": -2.216, "structure_is_from": "the Materials Project"}, {"formula": "Rb2AsF5", "space_group": "Cmcm", "share_of_atoms": 0.167, "formation_energy_eV_per_atom": -2.688, "structure_is_by_analogy": true}], "energy_above_that_mixture_meV_per_atom": -256}, "measured": ["The measured heat capacity is 21.73 J/(K·mol of atoms), at 298 K, by adiabatic calorimetry (Gavrichev et al., Inorganic Materials, 1996).", "The measured standard entropy is 28.06 J/(K·mol of atoms), at 298 K, by adiabatic calorimetry (Gavrichev et al., Inorganic Materials, 1996)."], "notes_on_the_results": {"notes": ["Another structure of this formula, one built by analogy with a form of KAsF₆, in space group R-3m, lies 2 meV per atom above the crystal, which counts as a tie, and its volume is about 3% larger.", "The relaxed crystal is itself among the listed phases, one from the Materials Project, and the Materials Project or the COD lists a sample in its space group.", "No moments survive from a start with parallel spins.", "The band gap is direct, at Γ."]}, "run_times": {"relaxation_and_ground_state": ["r²SCAN single point, 2 runs (8 atoms): 6 s (81 k-points, spin-polarised) and 8 s (320 k-points) on 4 vCPUs (Intel Xeon).", "r²SCAN relaxation (8 atoms, 81 k-points, 6 steps): 7 s on 4 vCPUs (AMD EPYC).", "r²SCAN single point with band energies, 2 runs (8 atoms, 81 k-points): 6 s (bands at 3 k-points) and 10 s (bands at 108 k-points) on 4 vCPUs (AMD EPYC).", "Together these used 2.5 vCPU-minutes."]}}